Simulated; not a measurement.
{"formula": "MnZn2", "space_group": "I4_1/amd", "property": "magnetic moments under pressure", "method": {"name": "r²SCAN, from cells of slightly less and more volume with the shape and atoms relaxed, at 0 K", "program": "dft", "known_error": "In our tests of r²SCAN on three strongly magnetic metals, the net moment's fall with pressure was within 12% of the measured one in two of them, but three times too small in YFe₂, and in 29 crystals whose d ln m/d ln V was 1 or more, another meta-GGA found no magnetic order in half, and typically differed by a factor of two in the rest."}, "notes": ["r²SCAN can give V, Cr or Mn moments that are too large, or that the real metal lacks, and may then make it far too soft. In one test, on ten metals in which a third or more of the atoms were of those elements and had at least 1 μB, three bulk moduli were 24 to 43% below the measured ones, and the rest within 18%.", "The remaining notes are on the crystal's structure and ground state.", "r²SCAN can give a metal moments that are too large, or that the real one lacks, and can choose the wrong order.", "r²SCAN's large moments on Mn made several metals' volumes over 5% too large in our tests."], "caution": "The crystal's structure or ground state is in some doubt; see the notes after the results.", "values": {"log_moment_slope_with_log_volume": 0.85, "hydrostatic_bulk_modulus_GPa": 88.4}, "structure": {"origin_choice": 2, "cell": {"a": 3.845, "c": 22.577}, "sites": [["Mn", "8e", 0, 0.25, 0.2939], ["Zn", "8e", 0, 0.25, 0.126], ["Zn", "8e", 0, 0.25, 0.7903]], "relaxed_in": "r²SCAN", "starting_structure": "a calculated one from the Alexandria database"}, "ground_state": {"method": "r²SCAN", "program": "dft", "energy_above_hull_meV_per_atom": 20, "magnetic_order": "antiferromagnetic"}, "notes_on_the_results": {"notes": ["With 2% less and more volume (steps of 0.02 in ln V), and the shape and atoms relaxed, in the same magnetic order, the pressure changes by +1.83 and −1.71 GPa, which is a bulk modulus of 88.4 GPa. Each 1% of volume changes a by 0.40% and c by 0.19%.", "The integral of the spin density's size, which is 1.34 μB per atom, changes by −1.79% when squeezed and by +1.59% when stretched, so d ln m/d ln V is 0.85.", "The remaining notes are on the crystal's structure and ground state.", "Another structure of this formula, one built by analogy with a form of MnBe₂, in space group P6_3/mmc, lies 20 meV per atom below the crystal."]}, "run_times": {"this_property": ["r²SCAN relaxation in a fixed cell, 5 runs (12 atoms, 675 k-points, spin-polarised): from 28 s (1 step) to 59 s (3 steps) on 16 vCPUs (Intel Xeon), summing to 4.2 min."]}}